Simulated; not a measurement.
{"formula": "CaMnO3", "space_group": "Pnma", "property": "dielectric response", "method": {"name": "r²SCAN+U (U = 1.7 eV on Mn) finite displacements for the vibrations and the Born charges, by forces and Berry phases, and HSE06 perturbation theory for the electronic permittivity, at 0 K, in its magnetic order", "program": "dft", "known_error": "In our tests of this method on magnetic insulators in which HSE06 gave a value, most of them with a U, the electronic permittivity was typically 5% from the measured one (12 crystals, whose mean errors reached 10%), and the static one typically 7% (15, many measured at room temperature, whose mean errors reached 21%)."}, "notes": ["Perturbation theory here doesn't take r²SCAN with spin, so the electronic permittivity is HSE06's, on the same structure.", "The indices and the reflectance, at normal incidence, hold well below the gap and above the vibrations, and the polarisability is by Clausius and Mossotti's relation. A single permittivity is a mean over directions, and the single index and the reflectance follow from the mean electronic permittivity. The principal indices are listed lowest first, and the birefringence is their spread.", "Tensors have x along a and y in the plane of a and b, and a Born tensor is that of the atom at its site's listed position, with a row for each direction of the field. An element's sites are numbered in the structure's order.", "The listed frequencies are harmonic, at Γ and transverse, with each degenerate set given once. Stability away from Γ wasn't calculated.", "The remaining notes are on the crystal's structure and ground state.", "In our tests on oxides, the gap in r²SCAN with a U missed measured ones by 0.5 eV on average, and was about as often too wide as too narrow.", "r²SCAN+U can choose the wrong magnetic order, or give one to a crystal that really has none."], "structure": {"cell": {"a": 5.281, "b": 7.433, "c": 5.248}, "sites": [["Ca", "4c", 0.0381, 0.25, 0.4929], ["Mn", "4a", 0, 0, 0], ["O", "4c", 0.4879, 0.25, 0.5697], ["O", "8d", 0.2121, 0.5361, 0.7112]], "relaxed_in": "r²SCAN+U (U = 1.7 eV on Mn)", "starting_structure": "a calculated one from the Materials Project"}, "values": {"static_permittivity": 36.1, "electronic_permittivity": 6.94, "ionic_permittivity": 29.1, "refractive_index": 2.63, "principal_refractive_indices": [2.623, 2.63, 2.649], "birefringence": 0.026, "reflectance_below_the_gap": 0.202, "electronic_polarisability_Å3_per_formula_unit": 8.17, "static_permittivity_tensor": [[38.0, 0, 0], [0, 34.7, 0], [0, 0, 35.4]], "electronic_permittivity_tensor": [[7.02, 0, 0], [0, 6.88, 0], [0, 0, 6.92]], "born_charges_e": [{"site": "Ca", "mean": 2.45, "tensor": [[2.45, 0, 0.28], [0, 2.43, 0], [0.19, 0, 2.48]]}, {"site": "Mn", "mean": 6.42, "tensor": [[6.48, -0.01, -0.82], [-0.22, 6.42, -1.06], [0.86, 1.15, 6.37]]}, {"site": "O1", "mean": -2.97, "tensor": [[-1.58, 0, -0.15], [0, -5.6, 0], [0.11, 0, -1.72]]}, {"site": "O2", "mean": -2.96, "tensor": [[-3.67, 0.08, 1.99], [0.05, -1.63, -0.01], [1.93, -0.05, -3.56]]}], "infrared_active_frequencies_cm-1": [178, 180, 193, 226, 238, 241, 275, 282, 286, 296, 317, 337, 342, 355, 381, 416, 417, 422, 454, 466, 498, 516, 537, 543, 556], "permittivity_that_each_adds": [0.31, 0.99, 0.71, 0.85, 0.26, 0.39, 3.43, 5.87, 1.84, 4.72, 0.06, 2.68, 1.64, 1.88, 0.0, 0.4, 0.01, 0.54, 0.0, 0.14, 0.16, 0.53, 0.35, 0.81, 0.57], "other_optical_frequencies_cm-1": [152, 161, 176, 184, 192, 194, 204, 229, 246, 248, 262, 266, 285, 288, 335, 339, 369, 380, 382, 413, 445, 466, 474, 484, 497, 526, 588, 593, 594, 722, 736, 764], "highest_polar_longitudinal_frequency_cm-1": 785}, "measured": ["The measured static permittivity is about 40, by ac impedance measurements, on a polycrystal (quoted by Cohn et al., arXiv:cond-mat/0504303, 2005).", "A static permittivity can change greatly with temperature where a phonon is soft.", "Measured: static permittivity 40 (polycrystal, ac impedance)."], "ground_state": {"method": "r²SCAN+U", "program": "dft", "energy_above_hull_meV_per_atom": 12, "magnetic_order": "antiferromagnetic"}, "notes_on_the_results": {"notes": ["Of the 29.1 that the ions add to the mean permittivity, 5.87 comes from the vibration at 282 cm⁻¹ (kinetic energy 60% O and 40% Mn), 4.72 from that at 296 cm⁻¹ (59% Mn and 38% O) and 3.43 from that at 275 cm⁻¹ (53% Mn and 44% O). The lowest vibration that adds 0.1 or more is at 178 cm⁻¹ (74% Ca and 18% Mn), and adds 0.31. The polar vibrations' mean frequency, weighted by what each adds and taken over inverse squares, is 288 cm⁻¹.", "The lowest optical vibration's kinetic energy is 54% Ca, 25% O and 21% Mn, and the highest one's 100% O.", "The structure's symmetry forbids piezoelectricity.", "For comparison, the crystal was relaxed again and calculated wholly in PBEsol, with a U of 3.9 eV on Mn. Its volume there is 0.4% smaller. That gives a mean electronic permittivity of 9.50 and a static one of 34.3, with the lowest vibration at 146 cm⁻¹. That relaxation, and any run in PBEsol with phonons or Berry phases, count in this record's times, but not in its values."]}, "run_times": {"this_property": ["r²SCAN+U finite-difference Γ-point phonons with their ground state (20 atoms, 72 k-points, spin-polarised): 13 min on 16 vCPUs (AMD EPYC).", "r²SCAN+U single point with Berry-phase polarisation, 18 runs (20 atoms, 144 k-points, spin-polarised): 52 s to 2.0 min each on 16 vCPUs (AMD EPYC), summing to 30 min.", "HSE06 single point (20 atoms, 24 k-points, spin-polarised): 36 s on 16 vCPUs (AMD EPYC).", "HSE06 DFPT permittivity and Born charges with their ground state (20 atoms, 24 k-points, 384-point k-mesh for the field's response in a reduced basis, 18-point k-mesh for the exact exchange in that response, spin-polarised): 54 min on 32 vCPUs (AMD EPYC).", "PBEsol+U single point (20 atoms, 54 k-points, spin-polarised): 15 s on 4 vCPUs (AMD EPYC).", "PBEsol+U single point (20 atoms, 200 k-points, spin-polarised): 15 s on 16 vCPUs (AMD EPYC).", "PBEsol+U relaxation (20 atoms, 54 k-points, spin-polarised, 5 steps): 10 s on 16 vCPUs (AMD EPYC).", "PBEsol+U single point with band energies, 4 runs (20 atoms, 200 k-points, spin-polarised): from 13 s (bands at 6 k-points) to 24 s (bands at 105 k-points) on 16 vCPUs (AMD EPYC), summing to 76 s.", "PBEsol+U DFPT Γ-point phonons, permittivity and Born charges with their ground state (20 atoms, 120 k-points, 800-point k-mesh for the field's response in a reduced basis, spin-polarised): 15 min on 32 vCPUs (AMD EPYC).", "Together these used 49 vCPU-hours."]}}